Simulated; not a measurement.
{"material": "amorphous Ge₀.₈Mg₀.₂O₁.₈ on GaN", "family": "amorphous insulators on GaN and silicon carbide", "design": {"channel": "GaN", "host": "Ge", "guest": "Mg", "share": 0.2, "nitrogen": 0}, "what": "one periodic stack of amorphous Ge₀.₈Mg₀.₂O₁.₈ and GaN(0001), with two interfaces", "formula": "Ga120Mg9Ge36H18N120O90", "method": "Quenched from the melt with the learned potential PET-MAD, and partly relaxed in r²SCAN with the channel's inner planes held. The barriers use this stack's line-up, HSE06 edges for the channel, and dielectric-dependent PBE0 edges for the vibrating glass. The channel is two mirrored halves, whose backs are capped with hydrogen and face each other across a gap.", "check_against_measurements": {"summary": "Barriers for holes were compared with 18 photoemission values from three groups, mostly of simple oxides on GaN. A change of insulator within one group's values was 0.63 eV off, against 1.03 eV for predicting no change, but among the metal oxides alone it was hardly better than predicting no change. Barriers for electrons failed the same check (1.6 eV off, no better than no change), and oxynitrides, the interface's own dipole and the other properties are unchecked.", "properties": {"barrier for holes": {"bar": "missed, with an error in a change of 0.63 eV, where 0.5 was allowed and predicting no change gives 1.03", "least_change_taken_as_resolved": "0.65 eV"}}, "failed": {"barrier for electrons": "an error in a change of 1.63 eV, against a bar of 0.50 and 1.60 for predicting no change"}}, "known_limit": "Against 12 measured cases on GaN and SiC, ten of this method's conduction edges were within about 0.8 eV, as often high as low. MgO's was about 3 eV too low, and that of an oxide of Al and Ti 1.5 eV too high. So a change in the barrier for electrons between insulators was no better than predicting none.", "caveats": ["By our own rule, a cell is partly crystallised if its cations' strongest Bragg peak is over half a perfect crystal's. Glassy ones have 0.15 to 0.4 of it, and some lie between.", "The hybrid's gaps of these glasses can miss those of real films by about 2 eV either way. Silica's is 9.9 eV against a measured 8.9 (Afanas'ev and Stesmans, 2000), and MgO's barriers on GaN are 2.3 eV for holes and 0.1 for electrons, against a measured 1.2 and 2.8 (Supardan and colleagues, 2019)."], "quench_ps": 14.1, "partly_crystallised": false, "strongest_bragg_peak_of_the_cations": 0.248, "barriers_ev": {"electrons": 1.12, "holes": 1.812}, "r2scan_gap_at_one_k_point_ev": 2.323, "largest_force_left_ev_angstrom": 0.031, "structure_from_learned_potential": {"lattice_angstrom": [[9.567, 5.524, 0.0], [-9.567, 5.524, 0.0], [0.0, 0.0, 48.695]], "sites_fractional": [["Ga", 0.9969, 0.5019, 0.5785], ["Ga", 0.1698, 0.8336, 0.5735], ["Ga", 0.0057, 0.002, 0.5746], ["Ga", 0.1733, 0.3372, 0.5779], ["Ga", 0.3333, 0.6699, 0.5753], ["Ga", 0.3361, 0.1673, 0.5751], ["Ga", 0.4987, 0.5015, 0.5751], ["Ga", 0.6638, 0.8329, 0.5734], ["Ga", 0.5041, 0.0037, 0.5779], ["Ga", 0.6745, 0.3377, 0.578], ["Ga", 0.8333, 0.6685, 0.5748], ["Ga", 0.8295, 0.1565, 0.5797], ["N", 0.163, 0.6631, 0.5625], ["N", 0.3389, 0.0016, 0.5624], ["N", 0.1712, 0.171, 0.5626], ["N", 0.3341, 0.5028, 0.5626], ["N", 0.4987, 0.8376, 0.5624], ["N", 0.5047, 0.3356, 0.5642], ["N", 0.6647, 0.666, 0.562], ["N", 0.836, 0.9974, 0.5627], ["N", 0.6711, 0.1692, 0.5642], ["N", 0.8327, 0.5015, 0.5626], ["N", 0.0017, 0.8337, 0.5621], ["N", 0.9986, 0.3304, 0.5669], ["Ga", 0.1654, 0.6652, 0.5228], ["Ga", 0.335, 0.0004, 0.5227], ["Ga", 0.1676, 0.1679, 0.5228], ["Ga", 0.3331, 0.5001, 0.5228], ["Ga", 0.4991, 0.8343, 0.5226], ["Ga", 0.5015, 0.3337, 0.5234], ["Ga", 0.6664, 0.6663, 0.5223], ["Ga", 0.834, 0.0005, 0.5228], ["Ga", 0.6675, 0.167, 0.5239], ["Ga", 0.8332, 0.4996, 0.523], ["Ga", 0.9999, 0.8333, 0.5224], ["Ga", 0.9994, 0.3327, 0.5247], ["N", 0.0, 0.5, 0.5097], ["N", 0.1667, 0.8333, 0.5097], ["N", 0.0, 0.0, 0.5097], ["N", 0.1667, 0.3333, 0.5097], ["N", 0.3333, 0.6667, 0.5097], ["N", 0.3333, 0.1667, 0.5097], ["N", 0.5, 0.5, 0.5097], ["N", 0.6667, 0.8333, 0.5097], ["N", 0.5, 0.0, 0.5097], ["N", 0.6667, 0.3333, 0.5097], ["N", 0.8333, 0.6667, 0.5097], ["N", 0.8333, 0.1667, 0.5097], ["Ga", 0.0, 0.5, 0.4695], ["Ga", 0.1667, 0.8333, 0.4695], ["Ga", 0.0, 0.0, 0.4695], ["Ga", 0.1667, 0.3333, 0.4695], ["Ga", 0.3333, 0.6667, 0.4695], ["Ga", 0.3333, 0.1667, 0.4695], ["Ga", 0.5, 0.5, 0.4695], ["Ga", 0.6667, 0.8333, 0.4695], ["Ga", 0.5, 0.0, 0.4695], ["Ga", 0.6667, 0.3333, 0.4695], ["Ga", 0.8333, 0.6667, 0.4695], ["Ga", 0.8333, 0.1667, 0.4695], ["N", 0.1667, 0.6667, 0.4564], ["N", 0.3333, 1.0, 0.4564], ["N", 0.1667, 0.1667, 0.4564], ["N", 0.3333, 0.5, 0.4564], ["N", 0.5, 0.8333, 0.4564], ["N", 0.5, 0.3333, 0.4564], ["N", 0.6667, 0.6667, 0.4564], ["N", 0.8333, 1.0, 0.4564], ["N", 0.6667, 0.1667, 0.4564], ["N", 0.8333, 0.5, 0.4564], ["N", 0.0, 0.8333, 0.4564], ["N", 1.0, 0.3333, 0.4564], ["Ga", 0.1667, 0.6667, 0.4162], ["Ga", 0.3333, 1.0, 0.4162], ["Ga", 0.1667, 0.1667, 0.4162], ["Ga", 0.3333, 0.5, 0.4162], ["Ga", 0.5, 0.8333, 0.4162], ["Ga", 0.5, 0.3333, 0.4162], ["Ga", 0.6667, 0.6667, 0.4162], ["Ga", 0.8333, 1.0, 0.4162], ["Ga", 0.6667, 0.1667, 0.4162], ["Ga", 0.8333, 0.5, 0.4162], ["Ga", 0.0, 0.8333, 0.4162], ["Ga", 1.0, 0.3333, 0.4162], ["N", 0.0, 0.5, 0.403], ["N", 0.1667, 0.8333, 0.403], ["N", 0.0, 0.0, 0.403], ["N", 0.1667, 0.3333, 0.403], ["N", 0.3333, 0.6667, 0.403], ["N", 0.3333, 0.1667, 0.403], ["N", 0.5, 0.5, 0.403], ["N", 0.6667, 0.8333, 0.403], ["N", 0.5, 0.0, 0.403], ["N", 0.6667, 0.3333, 0.403], ["N", 0.8333, 0.6667, 0.403], ["N", 0.8333, 0.1667, 0.403], ["Ga", 0.0, 0.5, 0.3628], ["Ga", 0.1667, 0.8333, 0.3628], ["Ga", 0.0, 0.0, 0.3628], ["Ga", 0.1667, 0.3333, 0.3628], ["Ga", 0.3333, 0.6667, 0.3628], ["Ga", 0.3333, 0.1667, 0.3628], ["Ga", 0.5, 0.5, 0.3628], ["Ga", 0.6667, 0.8333, 0.3628], ["Ga", 0.5, 0.0, 0.3628], ["Ga", 0.6667, 0.3333, 0.3628], ["Ga", 0.8333, 0.6667, 0.3628], ["Ga", 0.8333, 0.1667, 0.3628], ["N", 0.1667, 0.6667, 0.3497], ["N", 0.3333, 1.0, 0.3497], ["N", 0.1667, 0.1667, 0.3497], ["N", 0.3333, 0.5, 0.3497], ["N", 0.5, 0.8333, 0.3497], ["N", 0.5, 0.3333, 0.3497], ["N", 0.6667, 0.6667, 0.3497], ["N", 0.8333, 1.0, 0.3497], ["N", 0.6667, 0.1667, 0.3497], ["N", 0.8333, 0.5, 0.3497], ["N", 0.0, 0.8333, 0.3497], ["N", 1.0, 0.3333, 0.3497], ["H", 0.3333, 1.0, 0.3288], ["H", 0.1667, 0.1667, 0.3288], ["H", 0.3333, 0.5, 0.3288], ["H", 0.5, 0.8333, 0.3288], ["H", 0.6667, 0.6667, 0.3288], ["H", 0.6667, 0.1667, 0.3288], ["H", 0.8333, 0.5, 0.3288], ["H", 0.0, 0.8333, 0.3288], ["H", 1.0, 0.3333, 0.3288], ["Ga", 0.9886, 0.4954, 0.0042], ["Ga", 0.1628, 0.8341, 0.005], ["Ga", 0.9995, 0.0061, 0.9985], ["Ga", 0.1719, 0.3353, 0.9988], ["Ga", 0.3346, 0.6703, 0.9983], ["Ga", 0.3304, 0.1673, 0.0012], ["Ga", 0.5055, 0.5034, 0.9988], ["Ga", 0.6676, 0.8368, 0.0007], ["Ga", 0.5033, 0.0084, 0.9993], ["Ga", 0.6723, 0.335, 0.9991], ["Ga", 0.8324, 0.667, 0.998], ["Ga", 0.8325, 0.167, 0.9999], ["N", 0.162, 0.6648, 0.0122], ["N", 0.3314, 0.9987, 0.0135], ["N", 0.1657, 0.1683, 0.0141], ["N", 0.3381, 0.5051, 0.0119], ["N", 0.498, 0.838, 0.0123], ["N", 0.5021, 0.3323, 0.0121], ["N", 0.6703, 0.6707, 0.0132], ["N", 0.8346, 0.0026, 0.0137], ["N", 0.6696, 0.1694, 0.0138], ["N", 0.8307, 0.5051, 0.0153], ["N", 0.9977, 0.8372, 0.0124], ["N", 0.0035, 0.3361, 0.0124], ["Ga", 0.1671, 0.6661, 0.0538], ["Ga", 0.3347, 0.001, 0.0539], ["Ga", 0.1659, 0.1664, 0.0534], ["Ga", 0.3345, 0.5004, 0.0524], ["Ga", 0.5001, 0.8344, 0.0527], ["Ga", 0.5011, 0.3337, 0.0527], ["Ga", 0.6674, 0.6671, 0.0529], ["Ga", 0.8338, 0.0003, 0.0532], ["Ga", 0.6675, 0.1674, 0.0533], ["Ga", 0.8319, 0.5008, 0.0543], ["Ga", 0.9976, 0.8338, 0.0532], ["Ga", 0.0006, 0.3323, 0.0533], ["N", 0.0, 0.5, 0.0665], ["N", 0.1667, 0.8333, 0.0665], ["N", 0.0, 0.0, 0.0665], ["N", 0.1667, 0.3333, 0.0665], ["N", 0.3333, 0.6667, 0.0665], ["N", 0.3333, 0.1667, 0.0665], ["N", 0.5, 0.5, 0.0665], ["N", 0.6667, 0.8333, 0.0665], ["N", 0.5, 0.0, 0.0665], ["N", 0.6667, 0.3333, 0.0665], ["N", 0.8333, 0.6667, 0.0665], ["N", 0.8333, 0.1667, 0.0665], ["Ga", 0.0, 0.5, 0.1067], ["Ga", 0.1667, 0.8333, 0.1067], ["Ga", 0.0, 0.0, 0.1067], ["Ga", 0.1667, 0.3333, 0.1067], ["Ga", 0.3333, 0.6667, 0.1067], ["Ga", 0.3333, 0.1667, 0.1067], ["Ga", 0.5, 0.5, 0.1067], ["Ga", 0.6667, 0.8333, 0.1067], ["Ga", 0.5, 0.0, 0.1067], ["Ga", 0.6667, 0.3333, 0.1067], ["Ga", 0.8333, 0.6667, 0.1067], ["Ga", 0.8333, 0.1667, 0.1067], ["N", 0.1667, 0.6667, 0.1198], ["N", 0.3333, 1.0, 0.1198], ["N", 0.1667, 0.1667, 0.1198], ["N", 0.3333, 0.5, 0.1198], ["N", 0.5, 0.8333, 0.1198], ["N", 0.5, 0.3333, 0.1198], ["N", 0.6667, 0.6667, 0.1198], ["N", 0.8333, 1.0, 0.1198], ["N", 0.6667, 0.1667, 0.1198], ["N", 0.8333, 0.5, 0.1198], ["N", 0.0, 0.8333, 0.1198], ["N", 1.0, 0.3333, 0.1198], ["Ga", 0.1667, 0.6667, 0.16], ["Ga", 0.3333, 1.0, 0.16], ["Ga", 0.1667, 0.1667, 0.16], ["Ga", 0.3333, 0.5, 0.16], ["Ga", 0.5, 0.8333, 0.16], ["Ga", 0.5, 0.3333, 0.16], ["Ga", 0.6667, 0.6667, 0.16], ["Ga", 0.8333, 1.0, 0.16], ["Ga", 0.6667, 0.1667, 0.16], ["Ga", 0.8333, 0.5, 0.16], ["Ga", 0.0, 0.8333, 0.16], ["Ga", 1.0, 0.3333, 0.16], ["N", 0.0, 0.5, 0.1732], ["N", 0.1667, 0.8333, 0.1732], ["N", 0.0, 0.0, 0.1732], ["N", 0.1667, 0.3333, 0.1732], ["N", 0.3333, 0.6667, 0.1732], ["N", 0.3333, 0.1667, 0.1732], ["N", 0.5, 0.5, 0.1732], ["N", 0.6667, 0.8333, 0.1732], ["N", 0.5, 0.0, 0.1732], ["N", 0.6667, 0.3333, 0.1732], ["N", 0.8333, 0.6667, 0.1732], ["N", 0.8333, 0.1667, 0.1732], ["Ga", 0.0, 0.5, 0.2133], ["Ga", 0.1667, 0.8333, 0.2133], ["Ga", 0.0, 0.0, 0.2133], ["Ga", 0.1667, 0.3333, 0.2133], ["Ga", 0.3333, 0.6667, 0.2133], ["Ga", 0.3333, 0.1667, 0.2133], ["Ga", 0.5, 0.5, 0.2133], ["Ga", 0.6667, 0.8333, 0.2133], ["Ga", 0.5, 0.0, 0.2133], ["Ga", 0.6667, 0.3333, 0.2133], ["Ga", 0.8333, 0.6667, 0.2133], ["Ga", 0.8333, 0.1667, 0.2133], ["N", 0.1667, 0.6667, 0.2265], ["N", 0.3333, 1.0, 0.2265], ["N", 0.1667, 0.1667, 0.2265], ["N", 0.3333, 0.5, 0.2265], ["N", 0.5, 0.8333, 0.2265], ["N", 0.5, 0.3333, 0.2265], ["N", 0.6667, 0.6667, 0.2265], ["N", 0.8333, 1.0, 0.2265], ["N", 0.6667, 0.1667, 0.2265], ["N", 0.8333, 0.5, 0.2265], ["N", 0.0, 0.8333, 0.2265], ["N", 1.0, 0.3333, 0.2265], ["H", 0.3333, 1.0, 0.2474], ["H", 0.1667, 0.1667, 0.2474], ["H", 0.3333, 0.5, 0.2474], ["H", 0.5, 0.8333, 0.2474], ["H", 0.6667, 0.6667, 0.2474], ["H", 0.6667, 0.1667, 0.2474], ["H", 0.8333, 0.5, 0.2474], ["H", 0.0, 0.8333, 0.2474], ["H", 1.0, 0.3333, 0.2474], ["O", 0.5709, 0.7073, 0.7006], ["O", 0.709, 0.0528, 0.6667], ["O", 0.2005, 0.1257, 0.9147], ["O", 0.7795, 0.8629, 0.6468], ["O", 0.2654, 0.3653, 0.7069], ["O", 0.5301, 0.0147, 0.6164], ["Ge", 0.7709, 0.7317, 0.8333], ["O", 0.111, 0.8213, 0.7073], ["O", 0.4967, 0.31, 0.8721], ["O", 0.4172, 0.4178, 0.9165], ["O", 0.5796, 0.5141, 0.9649], ["Mg", 0.7466, 0.0888, 0.8768], ["O", 0.686, 0.3337, 0.6165], ["O", 0.9363, 0.139, 0.8637], ["O", 0.6409, 0.5911, 0.658], ["O", 0.6028, 0.5266, 0.761], ["O", 0.4154, 0.9597, 0.7058], ["O", 0.4497, 0.1783, 0.9157], ["O", 0.7018, 0.468, 0.9194], ["Ge", 0.6961, 0.6676, 0.6905], ["O", 0.0076, 0.1282, 0.6595], ["Ge", 0.677, 0.6917, 0.6283], ["O", 0.1531, 0.5244, 0.7053], ["O", 0.2152, 0.3409, 0.6145], ["O", 0.9015, 0.7203, 0.7474], ["O", 0.9394, 0.2305, 0.7009], ["O", 0.1239, 0.3659, 0.8038], ["O", 0.6701, 0.3127, 0.6672], ["O", 0.5804, 0.1009, 0.8713], ["Mg", 0.6276, 0.2613, 0.8967], ["Ge", 0.9579, 0.9712, 0.6433], ["O", 0.9058, 0.3925, 0.7736], ["Ge", 0.3802, 0.6994, 0.7681], ["O", 0.77, 0.9917, 0.9127], ["Ge", 0.6581, 0.3637, 0.7011], ["Ge", 0.2777, 0.9648, 0.6925], ["O", 0.9943, 0.6378, 0.8777], ["Ge", 0.0815, 0.4363, 0.776], ["O", 0.9821, 0.5096, 0.9296], ["O", 0.2949, 0.1341, 0.9638], ["Ge", 0.8311, 0.4199, 0.6414], ["Ge", 0.7679, 0.2519, 0.7556], ["O", 0.2401, 0.2991, 0.8745], ["O", 0.9763, 0.0862, 0.7889], ["Ge", 0.0748, 0.2719, 0.8827], ["O", 0.4979, 0.8572, 0.9212], ["Ge", 0.5765, 0.8935, 0.8174], ["O", 0.4806, 0.2858, 0.7097], ["Ge", 0.3811, 0.0647, 0.9436], ["O", 0.7772, 0.369, 0.9675], ["Mg", 0.53, 0.8733, 0.7015], ["O", 0.4243, 0.5913, 0.7873], ["Ge", 0.0973, 0.3538, 0.7143], ["O", 0.3381, 0.55, 0.6597], ["O", 0.4576, 0.8511, 0.8442], ["O", 0.82, 0.6937, 0.612], ["Ge", 0.612, 0.1824, 0.8116], ["O", 0.8895, 0.6627, 0.9627], ["O", 0.8617, 0.8176, 0.6943], ["O", 0.2407, 0.6596, 0.9047], ["O", 0.2686, 0.9418, 0.8684], ["O", 0.1942, 0.6161, 0.7728], ["Ge", 0.3309, 0.7001, 0.6455], ["O", 0.7828, 0.1003, 0.7494], ["Ge", 0.5776, 0.4077, 0.8422], ["O", 0.3363, 0.0268, 0.6574], ["Ge", 0.8864, 0.1837, 0.6665], ["Ge", 0.35, 0.2641, 0.8969], ["O", 0.6721, 0.5831, 0.8532], ["O", 0.408, 0.7222, 0.7334], ["O", 0.0568, 0.4182, 0.8778], ["Ge", 0.7568, 0.6886, 0.7679], ["O", 0.2661, 0.883, 0.9399], ["O", 0.6743, 0.8451, 0.9641], ["Ge", 0.3252, 0.7617, 0.9329], ["O", 0.9326, 0.851, 0.8466], ["O", 0.8016, 0.0794, 0.6148], ["O", 0.2018, 0.7219, 0.6609], ["O", 0.6105, 0.796, 0.6108], ["Ge", 0.1608, 0.2287, 0.7967], ["O", 0.9625, 0.5309, 0.6141], ["Ge", 0.6427, 0.9591, 0.6334], ["O", 0.7049, 0.8478, 0.8269], ["Mg", 0.0753, 0.8215, 0.8649], ["O", 0.4394, 0.0777, 0.8217], ["O", 0.3012, 0.6524, 0.6118], ["O", 0.8546, 0.1648, 0.9635], ["Mg", 0.3644, 0.5792, 0.704], ["O", 0.7959, 0.6713, 0.8017], ["O", 0.0561, 0.0207, 0.6119], ["Ge", 0.4249, 0.9907, 0.854], ["O", 0.1776, 0.8455, 0.6112], ["Ge", 0.4539, 0.4519, 0.783], ["O", 0.3137, 0.6642, 0.9615], ["O", 0.9092, 0.5656, 0.6641], ["Ge", 0.5816, 0.527, 0.9295], ["O", 0.371, 0.3139, 0.6584], ["O", 0.7404, 0.8392, 0.7633], ["O", 0.6937, 0.0795, 0.8175], ["Ge", 0.3526, 0.4322, 0.6365], ["O", 0.2048, 0.3234, 0.9627], ["O", 0.623, 0.2134, 0.7759], ["Ge", 0.6421, 0.8395, 0.9299], ["O", 0.7182, 0.5404, 0.7078], ["O", 0.47, 0.3966, 0.8155], ["O", 0.3011, 0.2997, 0.7721], ["Ge", 0.8378, 0.5082, 0.9443], ["Ge", 0.0628, 0.5574, 0.8965], ["O", 0.0654, 0.9003, 0.6532], ["O", 0.351, 0.1477, 0.6128], ["Ge", 0.8764, 0.016, 0.7591], ["Ge", 0.2152, 0.9979, 0.6295], ["O", 0.5161, 0.078, 0.9644], ["Mg", 0.0351, 0.7032, 0.6364], ["O", 0.748, 0.3109, 0.7233], ["O", 0.7856, 0.2351, 0.9067], ["O", 0.0311, 0.2233, 0.919], ["Mg", 0.5216, 0.1777, 0.6382], ["O", 0.6847, 0.3419, 0.8302], ["O", 0.6401, 0.6933, 0.9155], ["O", 0.9962, 0.0084, 0.7355], ["O", 0.2179, 0.0859, 0.6995], ["O", 0.4974, 0.8323, 0.6567], ["Ge", 0.9757, 0.8506, 0.7218], ["Ge", 0.8535, 0.1635, 0.9292], ["Mg", 0.0665, 0.6255, 0.6907], ["O", 0.4877, 0.8568, 0.7858], ["O", 0.1663, 0.1429, 0.8247], ["O", 0.085, 0.3269, 0.7494], ["O", 0.0097, 0.0187, 0.9611], ["Ge", 0.3314, 0.2619, 0.6931], ["Ge", 0.1461, 0.1651, 0.9456], ["O", 0.5069, 0.5232, 0.6142], ["Mg", 0.97, 0.0383, 0.8343], ["O", 0.9241, 0.3298, 0.6475]]}, "structure_after_r2scan": {"lattice_angstrom": [[9.567, 5.524, 0.0], [-9.567, 5.524, 0.0], [0.0, 0.0, 48.695]], "sites_fractional": [["Ga", 0.9961, 0.5, 0.5785], ["Ga", 0.1687, 0.8318, 0.5735], ["Ga", 0.0045, 0.0003, 0.5748], ["Ga", 0.1721, 0.3354, 0.578], ["Ga", 0.3319, 0.6678, 0.575], ["Ga", 0.3347, 0.1657, 0.5752], ["Ga", 0.4977, 0.4997, 0.5751], ["Ga", 0.6626, 0.8308, 0.5735], ["Ga", 0.5026, 0.0022, 0.5777], ["Ga", 0.6735, 0.336, 0.5781], ["Ga", 0.8326, 0.6669, 0.5747], ["Ga", 0.8281, 0.1545, 0.5798], ["N", 0.162, 0.6616, 0.5625], ["N", 0.3375, 0.0001, 0.5624], ["N", 0.1699, 0.1692, 0.5627], ["N", 0.3333, 0.501, 0.5625], ["N", 0.4979, 0.836, 0.5625], ["N", 0.5036, 0.334, 0.5643], ["N", 0.6638, 0.6645, 0.562], ["N", 0.8348, 0.9958, 0.5629], ["N", 0.6702, 0.1676, 0.5642], ["N", 0.832, 0.5002, 0.5627], ["N", 0.0008, 0.8325, 0.5621], ["N", 0.9976, 0.3287, 0.5669], ["Ga", 0.1652, 0.6651, 0.5228], ["Ga", 0.3349, 0.0002, 0.5226], ["Ga", 0.1674, 0.1677, 0.5228], ["Ga", 0.3329, 0.4998, 0.5228], ["Ga", 0.499, 0.8342, 0.5226], ["Ga", 0.5014, 0.3335, 0.5234], ["Ga", 0.6663, 0.6662, 0.5223], ["Ga", 0.834, 0.0004, 0.5228], ["Ga", 0.6675, 0.1669, 0.5239], ["Ga", 0.8331, 0.4995, 0.523], ["Ga", 0.9998, 0.8332, 0.5224], ["Ga", 0.9993, 0.3325, 0.5247], ["N", 0.0, 0.5, 0.5097], ["N", 0.1667, 0.8333, 0.5097], ["N", 0.0, 0.0, 0.5097], ["N", 0.1667, 0.3333, 0.5097], ["N", 0.3333, 0.6667, 0.5097], ["N", 0.3333, 0.1667, 0.5097], ["N", 0.5, 0.5, 0.5097], ["N", 0.6667, 0.8333, 0.5097], ["N", 0.5, 0.0, 0.5097], ["N", 0.6667, 0.3333, 0.5097], ["N", 0.8333, 0.6667, 0.5097], ["N", 0.8333, 0.1667, 0.5097], ["Ga", 0.0, 0.5, 0.4695], ["Ga", 0.1667, 0.8333, 0.4695], ["Ga", 0.0, 0.0, 0.4695], ["Ga", 0.1667, 0.3333, 0.4695], ["Ga", 0.3333, 0.6667, 0.4695], ["Ga", 0.3333, 0.1667, 0.4695], ["Ga", 0.5, 0.5, 0.4695], ["Ga", 0.6667, 0.8333, 0.4695], ["Ga", 0.5, 0.0, 0.4695], ["Ga", 0.6667, 0.3333, 0.4695], ["Ga", 0.8333, 0.6667, 0.4695], ["Ga", 0.8333, 0.1667, 0.4695], ["N", 0.1667, 0.6667, 0.4564], ["N", 0.3333, 1.0, 0.4564], ["N", 0.1667, 0.1667, 0.4564], ["N", 0.3333, 0.5, 0.4564], ["N", 0.5, 0.8333, 0.4564], ["N", 0.5, 0.3333, 0.4564], ["N", 0.6667, 0.6667, 0.4564], ["N", 0.8333, 1.0, 0.4564], ["N", 0.6667, 0.1667, 0.4564], ["N", 0.8333, 0.5, 0.4564], ["N", 0.0, 0.8333, 0.4564], ["N", 1.0, 0.3333, 0.4564], ["Ga", 0.1667, 0.6667, 0.4162], ["Ga", 0.3333, 1.0, 0.4162], ["Ga", 0.1667, 0.1667, 0.4162], ["Ga", 0.3333, 0.5, 0.4162], ["Ga", 0.5, 0.8333, 0.4162], ["Ga", 0.5, 0.3333, 0.4162], ["Ga", 0.6667, 0.6667, 0.4162], ["Ga", 0.8333, 1.0, 0.4162], ["Ga", 0.6667, 0.1667, 0.4162], ["Ga", 0.8333, 0.5, 0.4162], ["Ga", 0.0, 0.8333, 0.4162], ["Ga", 1.0, 0.3333, 0.4162], ["N", 0.0, 0.5, 0.403], ["N", 0.1667, 0.8333, 0.403], ["N", 0.0, 0.0, 0.403], ["N", 0.1667, 0.3333, 0.403], ["N", 0.3333, 0.6667, 0.403], ["N", 0.3333, 0.1667, 0.403], ["N", 0.5, 0.5, 0.403], ["N", 0.6667, 0.8333, 0.403], ["N", 0.5, 0.0, 0.403], ["N", 0.6667, 0.3333, 0.403], ["N", 0.8333, 0.6667, 0.403], ["N", 0.8333, 0.1667, 0.403], ["Ga", 0.0, 0.5, 0.3628], ["Ga", 0.1667, 0.8333, 0.3628], ["Ga", 0.0, 0.0, 0.3628], ["Ga", 0.1667, 0.3333, 0.3628], ["Ga", 0.3333, 0.6667, 0.3628], ["Ga", 0.3333, 0.1667, 0.3628], ["Ga", 0.5, 0.5, 0.3628], ["Ga", 0.6667, 0.8333, 0.3628], ["Ga", 0.5, 0.0, 0.3628], ["Ga", 0.6667, 0.3333, 0.3628], ["Ga", 0.8333, 0.6667, 0.3628], ["Ga", 0.8333, 0.1667, 0.3628], ["N", 0.1667, 0.6667, 0.3497], ["N", 0.3333, 1.0, 0.3497], ["N", 0.1667, 0.1667, 0.3497], ["N", 0.3333, 0.5, 0.3497], ["N", 0.5, 0.8333, 0.3497], ["N", 0.5, 0.3333, 0.3497], ["N", 0.6667, 0.6667, 0.3497], ["N", 0.8333, 1.0, 0.3497], ["N", 0.6667, 0.1667, 0.3497], ["N", 0.8333, 0.5, 0.3497], ["N", 0.0, 0.8333, 0.3497], ["N", 1.0, 0.3333, 0.3497], ["H", 0.3333, 1.0, 0.3288], ["H", 0.1667, 0.1667, 0.3288], ["H", 0.3333, 0.5, 0.3288], ["H", 0.5, 0.8333, 0.3288], ["H", 0.6667, 0.6667, 0.3288], ["H", 0.6667, 0.1667, 0.3288], ["H", 0.8333, 0.5, 0.3288], ["H", 0.0, 0.8333, 0.3288], ["H", 1.0, 0.3333, 0.3288], ["Ga", 0.9789, 0.4889, 0.001], ["Ga", 0.163, 0.8317, 0.0038], ["Ga", 0.9994, 0.0045, 0.999], ["Ga", 0.1721, 0.3348, 0.999], ["Ga", 0.3316, 0.667, 0.9984], ["Ga", 0.3303, 0.166, 0.0015], ["Ga", 0.5072, 0.502, 0.9992], ["Ga", 0.6671, 0.8356, 0.0003], ["Ga", 0.5046, 0.0114, 0.9995], ["Ga", 0.6751, 0.3355, 0.9996], ["Ga", 0.8321, 0.6669, 0.9984], ["Ga", 0.8333, 0.1649, 0.9993], ["N", 0.1575, 0.6601, 0.0114], ["N", 0.3308, 0.9972, 0.0136], ["N", 0.1659, 0.1676, 0.0143], ["N", 0.3389, 0.5039, 0.0119], ["N", 0.4974, 0.838, 0.0116], ["N", 0.5023, 0.3302, 0.0124], ["N", 0.6695, 0.6699, 0.0134], ["N", 0.8335, 0.0005, 0.0136], ["N", 0.6721, 0.1701, 0.014], ["N", 0.8288, 0.5061, 0.0159], ["N", 0.9987, 0.8365, 0.0122], ["N", 0.0019, 0.3341, 0.0117], ["Ga", 0.1654, 0.6648, 0.0531], ["Ga", 0.334, 0.0004, 0.0538], ["Ga", 0.1659, 0.1665, 0.0535], ["Ga", 0.3346, 0.5003, 0.0525], ["Ga", 0.5001, 0.8344, 0.0524], ["Ga", 0.5013, 0.3335, 0.0528], ["Ga", 0.6676, 0.667, 0.053], ["Ga", 0.8335, 0.0001, 0.0531], ["Ga", 0.6679, 0.1676, 0.0534], ["Ga", 0.8323, 0.5011, 0.0544], ["Ga", 0.998, 0.8336, 0.053], ["Ga", 0.0003, 0.3327, 0.0527], ["N", 0.0, 0.5, 0.0665], ["N", 0.1667, 0.8333, 0.0665], ["N", 0.0, 0.0, 0.0665], ["N", 0.1667, 0.3333, 0.0665], ["N", 0.3333, 0.6667, 0.0665], ["N", 0.3333, 0.1667, 0.0665], ["N", 0.5, 0.5, 0.0665], ["N", 0.6667, 0.8333, 0.0665], ["N", 0.5, 0.0, 0.0665], ["N", 0.6667, 0.3333, 0.0665], ["N", 0.8333, 0.6667, 0.0665], ["N", 0.8333, 0.1667, 0.0665], ["Ga", 0.0, 0.5, 0.1067], ["Ga", 0.1667, 0.8333, 0.1067], ["Ga", 0.0, 0.0, 0.1067], ["Ga", 0.1667, 0.3333, 0.1067], ["Ga", 0.3333, 0.6667, 0.1067], ["Ga", 0.3333, 0.1667, 0.1067], ["Ga", 0.5, 0.5, 0.1067], ["Ga", 0.6667, 0.8333, 0.1067], ["Ga", 0.5, 0.0, 0.1067], ["Ga", 0.6667, 0.3333, 0.1067], ["Ga", 0.8333, 0.6667, 0.1067], ["Ga", 0.8333, 0.1667, 0.1067], ["N", 0.1667, 0.6667, 0.1198], ["N", 0.3333, 1.0, 0.1198], ["N", 0.1667, 0.1667, 0.1198], ["N", 0.3333, 0.5, 0.1198], ["N", 0.5, 0.8333, 0.1198], ["N", 0.5, 0.3333, 0.1198], ["N", 0.6667, 0.6667, 0.1198], ["N", 0.8333, 1.0, 0.1198], ["N", 0.6667, 0.1667, 0.1198], ["N", 0.8333, 0.5, 0.1198], ["N", 0.0, 0.8333, 0.1198], ["N", 1.0, 0.3333, 0.1198], ["Ga", 0.1667, 0.6667, 0.16], ["Ga", 0.3333, 1.0, 0.16], ["Ga", 0.1667, 0.1667, 0.16], ["Ga", 0.3333, 0.5, 0.16], ["Ga", 0.5, 0.8333, 0.16], ["Ga", 0.5, 0.3333, 0.16], ["Ga", 0.6667, 0.6667, 0.16], ["Ga", 0.8333, 1.0, 0.16], ["Ga", 0.6667, 0.1667, 0.16], ["Ga", 0.8333, 0.5, 0.16], ["Ga", 0.0, 0.8333, 0.16], ["Ga", 1.0, 0.3333, 0.16], ["N", 0.0, 0.5, 0.1732], ["N", 0.1667, 0.8333, 0.1732], ["N", 0.0, 0.0, 0.1732], ["N", 0.1667, 0.3333, 0.1732], ["N", 0.3333, 0.6667, 0.1732], ["N", 0.3333, 0.1667, 0.1732], ["N", 0.5, 0.5, 0.1732], ["N", 0.6667, 0.8333, 0.1732], ["N", 0.5, 0.0, 0.1732], ["N", 0.6667, 0.3333, 0.1732], ["N", 0.8333, 0.6667, 0.1732], ["N", 0.8333, 0.1667, 0.1732], ["Ga", 0.0, 0.5, 0.2133], ["Ga", 0.1667, 0.8333, 0.2133], ["Ga", 0.0, 0.0, 0.2133], ["Ga", 0.1667, 0.3333, 0.2133], ["Ga", 0.3333, 0.6667, 0.2133], ["Ga", 0.3333, 0.1667, 0.2133], ["Ga", 0.5, 0.5, 0.2133], ["Ga", 0.6667, 0.8333, 0.2133], ["Ga", 0.5, 0.0, 0.2133], ["Ga", 0.6667, 0.3333, 0.2133], ["Ga", 0.8333, 0.6667, 0.2133], ["Ga", 0.8333, 0.1667, 0.2133], ["N", 0.1667, 0.6667, 0.2265], ["N", 0.3333, 1.0, 0.2265], ["N", 0.1667, 0.1667, 0.2265], ["N", 0.3333, 0.5, 0.2265], ["N", 0.5, 0.8333, 0.2265], ["N", 0.5, 0.3333, 0.2265], ["N", 0.6667, 0.6667, 0.2265], ["N", 0.8333, 1.0, 0.2265], ["N", 0.6667, 0.1667, 0.2265], ["N", 0.8333, 0.5, 0.2265], ["N", 0.0, 0.8333, 0.2265], ["N", 1.0, 0.3333, 0.2265], ["H", 0.3333, 1.0, 0.2474], ["H", 0.1667, 0.1667, 0.2474], ["H", 0.3333, 0.5, 0.2474], ["H", 0.5, 0.8333, 0.2474], ["H", 0.6667, 0.6667, 0.2474], ["H", 0.6667, 0.1667, 0.2474], ["H", 0.8333, 0.5, 0.2474], ["H", 0.0, 0.8333, 0.2474], ["H", 1.0, 0.3333, 0.2474], ["O", 0.5714, 0.7046, 0.7], ["O", 0.7045, 0.0432, 0.6671], ["O", 0.1953, 0.1182, 0.9151], ["O", 0.7786, 0.856, 0.6474], ["O", 0.2646, 0.3624, 0.7063], ["O", 0.5258, 0.0115, 0.6163], ["Ge", 0.767, 0.7289, 0.8337], ["O", 0.1125, 0.8189, 0.7076], ["O", 0.4962, 0.3066, 0.8723], ["O", 0.4154, 0.4027, 0.9182], ["O", 0.58, 0.4969, 0.9657], ["Mg", 0.7424, 0.0787, 0.8762], ["O", 0.6829, 0.3305, 0.6166], ["O", 0.9361, 0.1366, 0.8643], ["O", 0.6409, 0.5858, 0.6581], ["O", 0.6077, 0.5241, 0.7619], ["O", 0.4181, 0.9583, 0.7051], ["O", 0.4433, 0.1654, 0.915], ["O", 0.7024, 0.4553, 0.9212], ["Ge", 0.6967, 0.6639, 0.6905], ["O", 0.0042, 0.122, 0.6599], ["Ge", 0.6763, 0.6877, 0.6285], ["O", 0.1503, 0.5196, 0.7051], ["O", 0.214, 0.3363, 0.6146], ["O", 0.9049, 0.719, 0.748], ["O", 0.9363, 0.2241, 0.7012], ["O", 0.1272, 0.3651, 0.8033], ["O", 0.6679, 0.307, 0.6674], ["O", 0.5743, 0.0896, 0.8713], ["Mg", 0.6241, 0.2508, 0.8966], ["Ge", 0.9561, 0.9654, 0.6437], ["O", 0.9071, 0.389, 0.7733], ["Ge", 0.3789, 0.6991, 0.7667], ["O", 0.7671, 0.9771, 0.9123], ["Ge", 0.6576, 0.3605, 0.7011], ["Ge", 0.2784, 0.9616, 0.6924], ["O", 0.9945, 0.6346, 0.8769], ["Ge", 0.0833, 0.4339, 0.7754], ["O", 0.991, 0.5149, 0.9291], ["O", 0.2893, 0.1313, 0.9641], ["Ge", 0.8281, 0.4145, 0.6415], ["Ge", 0.7685, 0.2481, 0.7556], ["O", 0.2375, 0.2931, 0.8756], ["O", 0.9808, 0.0844, 0.7892], ["Ge", 0.0729, 0.2679, 0.8838], ["O", 0.5012, 0.8557, 0.925], ["Ge", 0.5672, 0.8854, 0.8171], ["O", 0.4805, 0.2854, 0.7099], ["Ge", 0.3795, 0.064, 0.9446], ["O", 0.8155, 0.3853, 0.9706], ["Mg", 0.537, 0.8764, 0.6993], ["O", 0.4255, 0.5915, 0.7854], ["Ge", 0.0961, 0.3492, 0.7138], ["O", 0.3351, 0.5457, 0.6594], ["O", 0.4435, 0.8425, 0.843], ["O", 0.8186, 0.6891, 0.612], ["Ge", 0.6093, 0.1774, 0.8116], ["O", 0.8899, 0.6626, 0.9627], ["O", 0.862, 0.8139, 0.6949], ["O", 0.2454, 0.6725, 0.9042], ["O", 0.263, 0.9434, 0.8679], ["O", 0.1934, 0.6139, 0.7721], ["Ge", 0.3257, 0.6943, 0.645], ["O", 0.7851, 0.0976, 0.75], ["Ge", 0.5766, 0.4057, 0.8425], ["O", 0.3346, 0.0231, 0.6573], ["Ge", 0.8819, 0.1763, 0.6668], ["Ge", 0.3467, 0.2539, 0.897], ["O", 0.6777, 0.5798, 0.854], ["O", 0.407, 0.7225, 0.7321], ["O", 0.0645, 0.419, 0.8788], ["Ge", 0.7603, 0.6874, 0.7684], ["O", 0.2708, 0.8793, 0.9448], ["O", 0.6733, 0.8099, 0.9641], ["Ge", 0.3246, 0.7569, 0.9343], ["O", 0.9278, 0.8517, 0.8471], ["O", 0.7969, 0.0768, 0.6151], ["O", 0.1976, 0.7162, 0.6607], ["O", 0.6112, 0.7943, 0.6111], ["Ge", 0.1651, 0.2284, 0.7968], ["O", 0.9607, 0.5249, 0.6143], ["Ge", 0.6372, 0.955, 0.6331], ["O", 0.6896, 0.8348, 0.8278], ["Mg", 0.07, 0.8186, 0.8645], ["O", 0.4361, 0.0765, 0.8216], ["O", 0.2982, 0.646, 0.6114], ["O", 0.8066, 0.1264, 0.963], ["Mg", 0.3637, 0.5784, 0.7035], ["O", 0.799, 0.6717, 0.8024], ["O", 0.0518, 0.0147, 0.6121], ["Ge", 0.4181, 0.9854, 0.8535], ["O", 0.1755, 0.8406, 0.6112], ["Ge", 0.4568, 0.4528, 0.783], ["O", 0.3054, 0.6495, 0.9616], ["O", 0.9059, 0.5602, 0.6642], ["Ge", 0.5807, 0.5153, 0.9304], ["O", 0.3719, 0.3114, 0.6583], ["O", 0.7435, 0.8381, 0.7643], ["O", 0.6876, 0.0715, 0.8181], ["Ge", 0.3517, 0.4287, 0.6364], ["O", 0.1987, 0.3211, 0.9626], ["O", 0.6234, 0.2086, 0.776], ["Ge", 0.6418, 0.8267, 0.9305], ["O", 0.7197, 0.5374, 0.7081], ["O", 0.4702, 0.4094, 0.8168], ["O", 0.3065, 0.2975, 0.7725], ["Ge", 0.8473, 0.5104, 0.9444], ["Ge", 0.0682, 0.5602, 0.8959], ["O", 0.0644, 0.896, 0.6535], ["O", 0.3477, 0.1437, 0.6128], ["Ge", 0.8795, 0.014, 0.7595], ["Ge", 0.2134, 0.993, 0.6296], ["O", 0.5196, 0.0973, 0.966], ["Mg", 0.0304, 0.6981, 0.6364], ["O", 0.7458, 0.3056, 0.7234], ["O", 0.782, 0.2237, 0.9066], ["O", 0.0249, 0.216, 0.92], ["Mg", 0.518, 0.1772, 0.6383], ["O", 0.6811, 0.338, 0.8298], ["O", 0.632, 0.6781, 0.9151], ["O", 0.9982, 0.0061, 0.7357], ["O", 0.2193, 0.083, 0.6995], ["O", 0.4923, 0.827, 0.656], ["Ge", 0.9776, 0.8483, 0.7221], ["Ge", 0.8447, 0.1478, 0.9292], ["Mg", 0.0636, 0.6213, 0.6907], ["O", 0.4839, 0.8548, 0.7851], ["O", 0.1731, 0.1466, 0.8252], ["O", 0.0881, 0.3246, 0.749], ["O", 0.0037, 0.0207, 0.9616], ["Ge", 0.3314, 0.2591, 0.693], ["Ge", 0.1441, 0.1627, 0.9459], ["O", 0.5061, 0.5209, 0.6143], ["Mg", 0.9782, 0.0417, 0.8349], ["O", 0.9188, 0.3226, 0.6481]]}, "definitions": "The barrier for holes is the channel's valence edge less the insulator's, and that for electrons is the insulator's conduction edge less the channel's. By our own rule, the glass's valence edge passes over one filled level for every 20 anions, which in oxides usually puts it 0.2 to 0.7 eV under the highest, and with nitrogen can put it further. Its conduction edge passes over up to as many empty levels that are spread over fewer than ten atoms.", "run_times": ["r²SCAN and HSE06 on the channel's crystal (4 atoms): 11 s on 16 vCPUs (Intel Xeon).", "melt, quench and vibrations of the glass with PET-MAD, 6 runs (112 atoms): 919 to 2,977 s each on 4 vCPUs (AMD EPYC, Intel Xeon).", "r²SCAN relaxation of the glass in the DFT code, 6 runs (112 atoms): 230 to 579 s each on 16 vCPUs (AMD EPYC, Intel Xeon).", "levels of the glass in the DFT code, once with HSE06 and twice with dielectric-dependent PBE0, 6 runs (112 atoms): 541 to 1,096 s each on 16 vCPUs (Intel Xeon).", "melt and quench of the insulator on the channel with PET-MAD, 10 runs (303 atoms): 1,066 to 5,552 s each on 16 vCPUs (AMD EPYC, Intel Xeon).", "r²SCAN relaxation of the stack in the DFT code, 10 runs (393 atoms): 546 to 1,120 s each on 16 vCPUs (Intel Xeon)."]}